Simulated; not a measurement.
{"formula": "Ca3Ga3TaSi2O14", "space_group": "P321", "property": "relaxed structure and ground state", "method": {"name": "vdW-DF3-opt2", "program": "VASP 6.6.1", "in_general": "The crystal is relaxed with density functional theory in VASP, a plane-wave PAW code, using vdW-DF3-opt2, a nonlocal van der Waals functional, with spin. DFT starts from a learned potential's guess (PET-MAD or PET-OMat) where that lies near the starting structure, and from the starting structure too where the guess goes far. A few collinear magnetic orders are tried wherever a moment survives, and the relaxation keeps the starting symmetry unless such an order lowers it. All this is at 0 K, for perfectly ordered crystals, without zero-point energy, spin–orbit coupling or a Hubbard U. VASP gives the energies, forces and stresses, and our own optimiser moves the atoms and the cell, with the stress corrected for the finite cutoff."}, "values": {"volume_Å3_per_atom": 12.37, "density_g_per_cm3": 4.61, "formation_energy_eV_per_atom": -2.828, "band_gap_eV": 4.01, "least_direct_gap_eV": 4.08, "magnetic_order": "none"}, "structure": {"cell": {"a": 8.114, "c": 4.991}, "sites": [["Ca", "3e", 0.4237, 0, 0], ["Ga", "3f", 0.7454, 0, 0.5], ["Ta", "1a", 0, 0, 0], ["Si", "2d", "1/3", "2/3", 0.5521], ["O", "2d", "1/3", "2/3", 0.2299], ["O", "6g", 0.0822, 0.2257, 0.2361], ["O", "6g", 0.1542, 0.6777, 0.6945]], "relaxed_in": "vdW-DF3-opt2", "starting_structure": "a measured one from the Crystallography Open Database", "before_relaxation": {"space_group": "P321", "cell": {"a": 8.108, "c": 4.985}, "sites": [["Ca", "3e", 0.4241, 0, 0], ["Ga", "3f", 0.7457, 0, 0.5], ["Ta", "1a", 0, 0, 0], ["Si", "2d", "1/3", "2/3", 0.5502], ["O", "2d", "1/3", "2/3", 0.2305], ["O", "6g", 0.0849, 0.225, 0.2367], ["O", "6g", 0.1572, 0.6806, 0.6871]]}}, "measured": ["Measured at an unlisted temperature: a = 8.108 Å and c = 4.985 Å (Zeitschrift für Kristallographie - New Crystal Structures 218, 389, 2003; COD 8100499). The relaxed volume is 0.3% larger. In the measured cell, the relaxed fractional coordinates put every atom within 0.05 Å of its measured place."], "notes_on_the_results": {"notes": ["Relaxed Ca₃Ga₃TaSi₂O₁₄: space group P321, 23 atoms in the primitive cell, 12.37 Å³ per atom, 4.61 g/cm³", "Neighbours: Ca has 8 O (4 at 2.34 to 2.36 and 4 at 2.68 to 2.87 Å). Ga has 4 O (2 at 1.85 and 2 at 1.87 Å) [GaO₄ tetrahedron, angles 102 to 128°]. Ta has 6 O at 1.99 Å [TaO₆ octahedron, angles 82 to 102°]. Si has 4 O (1 at 1.61 and 3 at 1.66 Å) [SiO₄ tetrahedron, angles 103 to 115°]. O1 has 1 Si at 1.61 Å and 3 Ca at 2.68 Å. O2 has 1 Ga at 1.85 Å, 1 Ta at 1.99 Å (Ga–O–Ta 115°) and 1 Ca at 2.34 Å. O3 has 1 Si at 1.66 Å, 1 Ga at 1.87 Å (Si–O–Ga 122°) and 2 Ca at 2.36 and 2.87 Å. The shortest Ga–Si distance is 3.09 Å, Ga–Ta 3.24 Å, Ca–Si 3.30 Å, Ca–Ta 3.44 Å, Ga–Ga 3.58 Å and Ca–Ga 3.61 Å.", "Formation energy: −2.828 eV per atom, from fcc Ca (space group Fm-3m), α-Ga (space group Cmce), bcc Ta (space group Im-3m), Si (space group Fd-3m) and O₂ molecules.", "Magnetism: no moments survive from a start with parallel spins.", "Band gap (vdW-DF3-opt2): 4.01 eV, indirect, from a point near k = (0, 0, 0.33) to Γ. The least direct gap is 4.08 eV, at Γ. Here k is in the reciprocal axes of the conventional cell."]}, "run_times": {"this_calculation": ["The learned potential PET-MAD, first guess at the structure, which DFT may not use (23 atoms): 10 s on 4 vCPUs (AMD EPYC).", "VASP, vdW-DF3-opt2 single point, 2 runs (23 atoms): 1.9 min (72 k-points) and 3.1 min (36 k-points, spin-polarised, light settings) on 32 vCPUs.", "The learned potential PET-OMat, finite-difference Hessian to precondition DFT's relaxation (23 atoms): 11 s on 4 vCPUs (AMD EPYC).", "VASP, vdW-DF3-opt2 relaxation (23 atoms, 36 k-points, 3 steps): 2.9 min on 32 vCPUs (AMD EPYC).", "VASP, vdW-DF3-opt2 single point with band energies (23 atoms, 36 k-points, bands at 71 k-points): 4.7 min on 32 vCPUs (AMD EPYC).", "Together these used 6.7 vCPU-hours."]}}